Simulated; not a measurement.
{"formula": "RbSn2Br5", "space_group": "I4/mcm", "property": "relaxed structure and ground state", "method": {"name": "AM05", "program": "VASP 6.6.1", "in_general": "The crystal is relaxed with density functional theory in VASP, a plane-wave PAW code, using AM05, a GGA functional, with spin. DFT starts from a learned potential's guess (PET-MAD or PET-OMat) where that lies near the starting structure, and from the starting structure too where the guess goes far. A few collinear magnetic orders are tried wherever a moment survives, and the relaxation keeps the starting symmetry unless such an order lowers it. All this is at 0 K, for perfectly ordered crystals, without zero-point energy, spin–orbit coupling, a Hubbard U or long-range dispersion forces. VASP gives the energies, forces and stresses, and our own optimiser moves the atoms and the cell, with the stress corrected for the finite cutoff."}, "structure": {"cell": {"a": 8.355, "c": 15.476}, "sites": [["Rb", "4a", 0, 0, 0.25], ["Sn", "8h", 0.1766, 0.6766, 0], ["Br", "4c", 0, 0, 0], ["Br", "16l", 0.1604, 0.6604, 0.3724]], "relaxed_in": "AM05", "starting_structure": "a calculated one from the Materials Project", "before_relaxation": {"space_group": "I4/mcm", "cell": {"a": 8.472, "c": 15.096}, "sites": [["Rb", "4a", 0, 0, 0.25], ["Sn", "8h", 0.1815, 0.6815, 0], ["Br", "4c", 0, 0, 0], ["Br", "16l", 0.1631, 0.6631, 0.3672]]}}, "values": {"volume_Å3_per_atom": 33.76, "density_g_per_cm3": 4.44, "formation_energy_eV_per_atom": -1.014, "band_gap_eV": 2.33, "least_direct_gap_eV": 2.57, "magnetic_order": "none"}, "notes_on_the_results": {"notes": ["Relaxed RbSn₂Br₅: space group I4/mcm, 16 atoms in the primitive cell, 33.76 Å³ per atom, 4.44 g/cm³", "Neighbours: Rb has 10 Br (8 at 3.67 and 2 at 3.87 Å). Sn has 8 Br (2 at 2.76, 2 at 3.08 and 4 at 3.44 Å). Br1 has 4 Sn at 3.08 Å and 2 Rb at 3.87 Å. Br2 has 3 Sn (1 at 2.76 and 2 at 3.44 Å) and 2 Rb at 3.67 Å.", "Formation energy: −1.014 eV per atom, from bcc Rb (space group Im-3m), grey Sn (space group Fd-3m) and solid Br₂ (space group Cmce).", "Magnetism: no moments survive from a start with parallel spins.", "Band gap (AM05): 2.33 eV, indirect, from a point near k = (0.3, 0.3, 1) to the zone-boundary point k = (0, 0, 1). The least direct gap is 2.57 eV, at the zone-boundary point k = (0, 0, 1). Here k is in the reciprocal axes of the conventional cell."]}, "run_times": {"this_calculation": ["VASP, AM05 single point (16 atoms, 16 k-points, spin-polarised, light settings): 58 s on 32 vCPUs (Intel Xeon).", "The learned potential PET-OMat, finite-difference Hessian to precondition DFT's relaxation, 3 runs (16 atoms): 9 to 12 s each on 4 vCPUs (Intel Xeon), summing to 30 s.", "VASP, AM05 relaxation, 3 runs (16 atoms): from 2.0 min (16 k-points, 3 steps) to 3.0 min (36 k-points, 3 steps) on 32 vCPUs, summing to 7.5 min.", "VASP, AM05 single point with band energies (16 atoms, 16 k-points, bands at 64 k-points): 4.8 min on 32 vCPUs (AMD EPYC).", "Together these used 7.2 vCPU-hours."]}}